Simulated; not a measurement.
{"formula": "K4BeAs2", "space_group": "R-3m", "property": "effective masses", "method": {"name": "r²SCAN+rVV10 without spin–orbit coupling or phonons, as the bare bands' conductivity masses, averaged over each edge's carriers at 300 K", "program": "The DFT code and BoltzTraP2 26.3.1", "known_error": "We have no test on bands as narrow as its holes', whose masses depend strongly on the functional, and whose real carriers often hop as small polarons, while in our tests the electrons' masses of 12 semiconductors were 8% off HSE06's."}, "notes": ["A carrier's mass is the harmonic mean over directions.", "The distance to the next band is the least at one k-point, among the states within 0.1 eV of the edge.", "Coordinates of k are in the reciprocal axes of the conventional cell.", "The remaining notes are on the crystal's structure and ground state.", "The gap in r²SCAN+rVV10 is typically 20 to 30% too narrow, by our tests."], "caution": "Some of these results are doubtful; see the notes after them.", "structure": {"cell": {"a": 5.631, "c": 25.733}, "sites": [["K", "6c", 0, 0, 0.2085], ["K", "6c", 0, 0, 0.3756], ["Be", "3a", 0, 0, 0], ["As", "6c", 0, 0, 0.0803]], "relaxed_in": "r²SCAN+rVV10", "starting_structure": "a measured one from the Crystallography Open Database"}, "values": {"electron_mass_mₑ": 0.3, "electron_masses_by_direction_mₑ": {"in the ab plane": 0.29, "along c": 0.3}, "electron_density_of_states_mass_mₑ": 0.29, "effective_density_of_conduction_states_at_300_K_per_cm3": 3.9e+18, "conduction_bottom_at": "Γ", "distance_to_the_next_conduction_band_eV": 1.87, "hole_mass_mₑ": 4.6, "hole_masses_by_direction_mₑ": {"in the ab plane": 3.3, "along c": 21}, "hole_density_of_states_mass_mₑ": 16, "effective_density_of_valence_states_at_300_K_per_cm3": 1.6e+21, "valence_top_at": "zone-boundary point k = (0, 0.5, 1)", "distance_to_the_next_valence_band_eV": 0.0}, "ground_state": {"method": "r²SCAN+rVV10", "program": "dft", "energy_above_hull_meV_per_atom": 0, "magnetic_order": "none"}, "notes_on_the_results": {"notes": ["With spin–orbit coupling the valence top is at Γ, so the holes' masses may differ from these."]}, "run_times": {"this_property": ["r²SCAN+rVV10 single point with band energies, 3 runs (7 atoms, 49 k-points): from 5 s (bands at 1 k-point) to 8 s (bands at 35 k-points) on 4 vCPUs (AMD EPYC), summing to 19 s.", "r²SCAN+rVV10 single point with band energies, 4 runs (7 atoms, 49 k-points): from 6 s (bands at 217 k-points) to 12 s (bands at 320 k-points) on 16 vCPUs (AMD EPYC), summing to 35 s.", "BoltzTraP2, band interpolation and Boltzmann transport (7 atoms, 3 bands, 497 irreducible k-points): 23 s on 4 vCPUs (AMD EPYC).", "Together these used 12 vCPU-minutes."]}}